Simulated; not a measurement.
{"formula": "CaRh4As12", "space_group": "Im-3", "property": "plasma frequency and Fermi velocity", "method": {"name": "r²SCAN", "program": "The DFT code and BoltzTraP2 26.3.1", "known_error": "In our tests on 28 metals, its plasma frequencies missed the measured ones by 13% in the median and were mostly too high, most of all in the magnets Fe and FeSn, at 1.7 and 2.6 times the measured."}, "notes": ["BoltzTraP2 interpolated the bands from 273 irreducible k-points. The sums over the Fermi surface are at 300 K, without spin–orbit coupling. The plasma frequency is Drude's, unscreened. All electrons are taken to have one mean free path λ, which isn't calculated. Correlations that make electrons heavier are left out."], "structure": {"cell": {"a": 8.583}, "sites": [["Ca", "2a", 0, 0, 0], ["Rh", "8c", 0.25, 0.25, 0.25], ["As", "24g", 0, 0.1464, 0.3472]], "relaxed_in": "r²SCAN", "starting_structure": "a calculated one from the Alexandria database"}, "values": {"plasma_frequency_eV": 2.0, "rms_fermi_velocity_1e5_m_per_s": 2.58, "resistivity_times_mean_free_path_1e-16_ohm_m2": 34.2}, "ground_state": {"method": "r²SCAN", "program": "dft", "energy_above_hull_meV_per_atom": 62, "magnetic_order": "none"}, "notes_on_the_results": {"notes": ["On their own k-mesh, these sums have 0.43 states per eV and atom at the Fermi level."]}, "run_times": {"this_property": ["r²SCAN single point with band energies, 7 runs (17 atoms, 6×6×6 k-mesh): from 9 s (bands at 23 k-points) to 51 s (bands at 320 k-points) on 16 vCPUs, summing to 2.7 min.", "BoltzTraP2, band interpolation and Boltzmann transport, 4 runs (17 atoms, 9 bands): from 4 s (23 irreducible k-points) to 4 s (273 irreducible k-points) on 4 vCPUs (AMD EPYC), summing to 16 s.", "Together these used 44 vCPU-minutes."]}}